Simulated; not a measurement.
{"formula": "Rb2NpPu2S6", "space_group": "C2/m", "property": "effective masses", "method": {"name": "r²SCAN+rVV10 without spin–orbit coupling or phonons, as the bare bands' conductivity masses, averaged over each edge's carriers at 300 K", "program": "The DFT code and BoltzTraP2 26.3.1"}, "notes": ["A carrier's mass is the harmonic mean over directions.", "The distance to the next band is the least at one k-point, among the states within 0.1 eV of the edge.", "The moments are held in their order, which a real crystal may have lost at 300 K. Another order, even of nearly the same energy, can halve or double a heavy mass.", "Values are capped at 50 mₑ. A heavier mass is only rough, and the interpolation's noise can make it far too light.", "In reality an actinide's 5f bands are much changed by spin–orbit coupling and by correlation, which are left out, so the figures for any edge that is made of them are only a rough guide.", "The remaining notes are on the crystal's structure and ground state.", "A partly filled 5f shell has several states in r²SCAN, and a calculation can end in one that is up to 0.1 eV per atom above the lowest, with another gap and another ranking of the magnetic orders.", "The ground state's moments on neptunium and plutonium are the spins alone, without the orbital moments that spin–orbit coupling brings. The real moments on neptunium and plutonium, and their order, may be quite different, or they may vanish.", "r²SCAN puts the filled 5f levels of neptunium and plutonium too high and the empty ones too low, so the real gap may be much wider than r²SCAN's.", "r²SCAN+rVV10 can choose the wrong magnetic order, or give one to a crystal that really has none."], "caution": "Some of these results are doubtful; see the notes after them.", "values": {"electron_mass_mₑ": 6.8, "electron_masses_by_direction_mₑ": {"along a": 4.1, "along b": 5.1, "normal to the ab plane": "over 50"}, "electron_density_of_states_mass_mₑ": 7.4, "effective_density_of_conduction_states_at_300_K_per_cm3": 5e+20, "distance_to_the_next_conduction_band_of_its_spin_eV": 0.03, "hole_mass_mₑ": "over 50", "hole_masses_by_direction_mₑ": {"along b": 33, "along a": 35, "normal to the ab plane": "over 50"}, "hole_density_of_states_mass_mₑ": 18, "effective_density_of_valence_states_at_300_K_per_cm3": 1.9e+21, "distance_to_the_next_valence_band_of_its_spin_eV": 0.03}, "structure": {"cell": {"a": 7.067, "b": 12.298, "c": 8.045, "beta": 107.27}, "sites": [["Rb", "4g", 0, 0.1691, 0], ["Np", "2c", 0, 0, 0.5], ["Pu", "4h", 0, 0.3344, 0.5], ["S", "4i", 0.2601, 0, 0.3105], ["S", "8j", 0.2248, 0.1634, 0.6878]], "relaxed_in": "r²SCAN+rVV10", "starting_structure": "a calculated one from the Alexandria database"}, "ground_state": {"method": "r²SCAN+rVV10", "program": "dft", "energy_above_hull_meV_per_atom": 6, "magnetic_order": "antiferromagnetic"}, "notes_on_the_results": {"notes": ["Electrons: 4.10 mₑ along a, 5.07 along b and over 11000 normal to the ab plane, with a harmonic mean of 6.80. Their density-of-states mass, with all bands and valleys, is 7.39 mₑ. At the edge's own wavevector, the next band of its spin lies 0.19 eV higher. Among the states within 0.1 eV of the edge, that vertical distance falls to about 0.03 eV.", "Holes: 32.6 mₑ along b, 34.7 along a and over 31000 normal to the ab plane, with a harmonic mean of 50. Their density-of-states mass, with all bands and valleys, is 18.0 mₑ. At the edge's own wavevector, the next band of its spin lies 0.11 eV lower. Among the states within 0.1 eV of the edge, that vertical distance falls to about 0.03 eV.", "HSE06 puts a band edge in another valley, so the masses may differ from these.", "The gap of these bands, 0.59 eV, is well under HSE06's, 1.91, so their edges may be other states than the real ones, or have other shapes.", "The magnetic cell is twice as large as the crystal's primitive cell. That folds the bands, so the next band can be the same one, brought from another wavevector."], "on_the_method": {"known_error": "We have no test on magnets or on bands as narrow as its electrons' and holes', whose masses depend strongly on the functional, and whose real carriers often hop as small polarons."}}, "run_times": {"this_property": ["r²SCAN+rVV10 single point with band energies, 6 runs (22 atoms, 75 k-points, spin-polarised): from 4.2 min (bands at 28 k-points) to 20 min (bands at 320 k-points) on 16 vCPUs, summing to 67 min.", "BoltzTraP2, band interpolation and Boltzmann transport (22 atoms, 24 bands, 449 irreducible k-points): 6 s on 4 vCPUs (AMD EPYC).", "Together these used 18 vCPU-hours."]}}